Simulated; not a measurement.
{"material": "amorphous SiO₂/largely crystalline HfO₂ with an oxide layer of 50% Al and 50% Ta, at 10.9×10¹⁴ cations/cm²", "family": "thinner and thicker dipole layers between amorphous silica and largely crystalline hafnia", "design": {"dopant": "Ta", "codopant": "Al", "share": 50, "cations": 12}, "added_cations_1e14_per_cm2": {"Al": 5.44, "Ta": 5.44}, "method": "Learned potentials made this structure. NEP89 quenched the two films, and PET-MAD relaxed them, and then, with every mass set to 25 u, melted the middle of the stack at 5000 K, held it at 3200 K for 4.5 ps, cooled it to 1400 K in 9 ps and then to 100 K, and relaxed it. r²SCAN at 500 eV (PAW, Γ point, dipole correction) then relaxed it for up to 12 steps, towards 0.12 eV/Å. Atoms tagged 0 stayed where the potentials put them, and those tagged 2 moved as one body. The undoped stacks' and crystalline oxides' values were calculated beforehand in the DFT code, with the same PAW files. A threshold shift is the vacuum step of a blank, which is the same stack with a layer of HfO₂, less this stack's. The blank's layer has as many cations as this one. What HSE06 adds to the blank is taken from a blank with eight. No cell was tested for whether bonds still join the silica to the hafnia.", "check_against_measurements": "At this dose the method failed its check. With La, Al and Y, mean shifts from the blank were 0.37 V off, where predicting no shift gives 0.29, though the three came out in the measured order. From the stack with no layer, which wasn't the check's zero, they were 0.20 V off. The measured values were interpolated or scaled from other doses, and the other elements and quantities are unchecked at this one. Measured with Al alone, in other stacks: +40 mV for each 10¹⁴/cm² (Suarez-Segovia et al., IEEE Electron Device Letters), and +0.12 V for 0.56 nm of its oxide (Zheng et al., IEEE Transactions on Electron Devices, 2022). Measured with Ta alone, in other stacks: about +0.1 V from a cap of unknown dose (Sato et al., VLSI Symposium 2008).", "limits": "There is no silicon channel, gate metal or fixed charge, and the layer was put at the interface by hand. The potentials have no explicit long-range electrostatics. PET-MAD's energies favour large dipoles more than r²SCAN's do, so it probably exaggerates differences between layers. The slab's free faces can set its gap. The melt's height is fixed by an assumed volume for each oxide, which the added thickness mostly repeats.", "note": "This is one small glass. Its step scatters from glass to glass by 0.6 to 1.2 V, depending on the layer, so only the mean of many is a prediction. A state's shares are as the DFT code divides it among the atoms, and another division would give other shares.", "zero_of_the_shifts": "The blank only adds HfO₂ to HfO₂, which should shift nothing, yet its vacuum step lies 0.41 ± 0.05 V from that of the stack with no layer, for an unknown cause. So the zero of these shifts is unsure by about that much, and those from the blank were mostly more negative than the measured ones.", "threshold_shift_of_all_cells_V": {"mean": 0.024, "standard_error": 0.073, "cells": 128, "mean_from_the_stack_with_no_layer": 0.434}, "r2SCAN": {"vacuum_step_hafnia_less_silica_eV": -1.301, "slab_gap_eV": 4.076, "highest_filled_state_shares": {"O": 0.96, "Si": 0.0, "Hf": 0.01, "Ta": 0.02, "Al": 0.01}, "lowest_empty_state_shares": {"O": 0.38, "Si": 0.0, "Hf": 0.11, "Ta": 0.5, "Al": 0.01}, "threshold_shift_V": -0.744, "largest_force_left_eV_per_angstrom": 0.074, "dopants": {"Al": {"effective_coordination_number": 4.36, "oxygen_bond_angstrom": 1.805, "share_of_its_oxygens_on_Si": 0.2, "share_of_its_oxygens_on_Hf": 0.6}, "Ta": {"effective_coordination_number": 4.94, "oxygen_bond_angstrom": 1.933, "share_of_its_oxygens_on_Si": 0.15, "share_of_its_oxygens_on_Hf": 0.67}}, "Si_O_Si_bridges": 43, "oxygens_on_one_Si": 10, "O_O_bonds": 0}, "structure_from_the_learned_potentials": {"cell_angstrom": [10.5, 10.5, 30.0], "elements": "O O O O Si O O Si O O O Si O O Si O O Si O O O O O O O O O O Si O Si O Si O O Si O Si O O O O Si O Si O O Si O O Si Si Si O O Si O O O O O Si Si O Si Si O Si Si Si O O O O O O O O O O Hf Hf Hf Hf Hf O Hf O O Hf Hf O O O O O O O O Hf O O O Hf Hf O Hf O O Hf Hf O Hf O O Hf O O O O O O Hf O O Hf Hf Hf O O Hf Hf Hf O Hf O O O O O O O O O O Ta O Ta O Al O O Al Al O O Ta O Ta O O O Ta O Al O O Al O O O O Al O O O O O O Ta", "tags": "010000101011000010001100101101100111011101101010101010001111111000110110212121212221211122121222221122121221111222212111122112112111222211111221111111111111111111111111111111111111", "positions_angstrom": [[1.927, 1.31, 7.514], [6.636, 7.064, 12.099], [3.949, 4.829, 5.743], [0.362, 1.265, 5.393], [1.901, 1.433, 5.882], [4.692, 8.739, 5.259], [4.765, 1.176, 11.808], [2.369, 4.428, 5.873], [10.004, 1.008, 11.543], [0.579, 6.617, 7.317], [0.37, 6.302, 11.635], [6.984, 4.754, 16.565], [9.398, 4.539, 7.094], [5.057, 4.369, 7.944], [8.849, 8.543, 5.939], [2.846, 0.21, 5.367], [8.703, 8.49, 12.886], [0.757, 1.27, 8.631], [10.086, 7.746, 5.218], [2.122, 8.178, 5.738], [6.652, 8.678, 14.409], [8.484, 5.517, 11.063], [7.41, 8.107, 5.306], [7.438, 3.297, 8.319], [5.823, 2.823, 10.179], [5.612, 6.641, 6.553], [4.67, 7.92, 9.485], [2.222, 7.617, 10.209], [5.364, 5.053, 6.513], [10.132, 3.69, 11.665], [5.085, 2.749, 11.612], [6.166, 9.104, 7.377], [8.04, 3.655, 6.842], [1.618, 2.263, 12.499], [0.048, 4.996, 9.409], [8.795, 8.31, 9.1], [9.86, 1.13, 7.826], [10.193, 10.202, 10.633], [5.934, 3.052, 12.979], [0.866, 2.392, 9.791], [2.357, 2.89, 5.32], [8.835, 9.749, 9.875], [7.171, 6.373, 10.736], [6.804, 4.389, 6.032], [0.48, 2.34, 11.405], [1.598, 4.3, 7.329], [3.827, 9.385, 11.421], [5.981, 8.136, 6.069], [6.449, 9.641, 11.914], [1.528, 5.65, 5.118], [5.156, 10.277, 11.164], [9.491, 1.085, 6.239], [6.144, 3.964, 9.105], [8.904, 10.156, 5.787], [3.611, 9.394, 7.565], [0.962, 7.053, 5.8], [3.805, 3.67, 11.632], [10.188, 7.647, 9.559], [7.523, 7.52, 9.642], [0.846, 10.39, 9.512], [5.573, 5.449, 16.314], [7.088, 8.463, 12.859], [3.701, 7.887, 10.826], [8.875, 8.168, 7.513], [4.966, 9.235, 8.456], [0.256, 5.11, 7.832], [6.214, 5.334, 9.981], [10.009, 5.098, 10.933], [3.306, 9.262, 5.966], [0.739, 7.587, 10.748], [5.352, 10.392, 9.528], [8.444, 2.309, 6.019], [2.591, 6.589, 24.82], [4.218, 10.122, 15.685], [2.586, 1.34, 24.822], [4.638, 9.828, 19.515], [6.088, 9.029, 24.878], [4.606, 5.429, 19.182], [4.336, 1.38, 22.868], [9.527, 8.066, 21.028], [9.589, 5.218, 23.348], [4.339, 2.633, 24.452], [0.84, 7.882, 24.45], [7.831, 6.92, 20.766], [7.837, 7.882, 24.45], [4.113, 7.536, 15.126], [0.733, 6.997, 20.726], [1.883, 2.03, 16.36], [7.838, 1.382, 22.867], [0.839, 2.632, 24.451], [0.838, 1.719, 20.682], [2.589, 9.03, 24.882], [1.264, 3.188, 19.119], [0.84, 4.103, 23.062], [0.835, 1.381, 22.866], [2.589, 3.781, 24.88], [9.587, 6.586, 24.82], [7.836, 6.632, 22.865], [2.577, 7.984, 21.013], [9.485, 9.508, 19.36], [6.087, 6.589, 24.82], [9.589, 3.778, 24.873], [0.752, 8.531, 19.282], [2.591, 10.468, 23.353], [8.328, 10.418, 15.752], [6.088, 1.34, 24.822], [6.088, 5.218, 23.349], [9.608, 2.828, 20.736], [9.7, 0.244, 21.158], [10.185, 5.647, 17.133], [4.25, 1.115, 20.632], [7.838, 9.355, 23.062], [6.089, 10.469, 23.352], [9.589, 9.026, 24.873], [6.089, 3.78, 24.877], [7.942, 1.387, 20.827], [4.336, 6.63, 22.863], [6.015, 7.869, 20.444], [6.017, 5.504, 21.256], [0.187, 0.945, 18.832], [1.98, 9.723, 17.143], [4.338, 4.103, 23.063], [4.338, 7.88, 24.45], [6.908, 3.021, 20.723], [3.064, 4.325, 17.632], [7.839, 2.633, 24.451], [2.61, 9.31, 19.194], [6.346, 9.109, 18.667], [4.339, 9.353, 23.063], [2.591, 5.362, 20.894], [4.024, 6.39, 17.02], [4.239, 6.894, 20.649], [9.59, 10.468, 23.35], [0.842, 9.354, 23.064], [2.589, 5.218, 23.35], [7.838, 4.105, 23.061], [6.092, 0.493, 21.3], [4.657, 2.947, 19.654], [5.426, 7.934, 17.284], [2.674, 2.636, 21.007], [9.449, 3.65, 18.187], [9.589, 1.336, 24.823], [0.838, 6.629, 22.866], [9.693, 5.504, 21.306], [9.346, 1.562, 16.346], [2.819, 6.689, 13.863], [2.44, 0.123, 21.023], [5.773, 2.501, 14.8], [0.189, 5.769, 19.097], [2.481, 3.874, 15.946], [9.501, 9.557, 17.299], [8.284, 5.689, 16.596], [5.394, 8.787, 15.671], [0.471, 9.001, 16.466], [0.369, 9.004, 11.625], [6.726, 3.84, 17.894], [0.099, 2.38, 17.43], [7.934, 5.309, 19.563], [3.346, 0.844, 16.774], [7.738, 0.168, 19.251], [3.326, 7.48, 18.696], [10.152, 9.59, 14.904], [6.212, 4.308, 19.635], [3.596, 3.191, 14.568], [2.761, 3.49, 12.993], [3.781, 6.966, 12.176], [8.066, 8.056, 19.018], [10.34, 8.672, 13.425], [6.767, 9.882, 16.798], [7.098, 3.658, 15.366], [2.719, 5.65, 15.612], [2.105, 5.071, 13.296], [9.557, 4.431, 19.858], [0.653, 4.066, 16.322], [3.187, 0.956, 18.647], [6.91, 1.06, 14.719], [4.794, 2.045, 16.47], [1.356, 7.815, 13.761], [0.447, 7.268, 16.482], [2.973, 3.969, 19.554]]}, "structure_after_r2SCAN": {"cell_angstrom": [10.5, 10.5, 30.0], "elements": "O O O O Si O O Si O O O Si O O Si O O Si O O O O O O O O O O Si O Si O Si O O Si O Si O O O O Si O Si O O Si O O Si Si Si O O Si O O O O O Si Si O Si Si O Si Si Si O O O O O O O O O O Hf Hf Hf Hf Hf O Hf O O Hf Hf O O O O O O O O Hf O O O Hf Hf O Hf O O Hf Hf O Hf O O Hf O O O O O O Hf O O Hf Hf Hf O O Hf Hf Hf O Hf O O O O O O O O O O Ta O Ta O Al O O Al Al O O Ta O Ta O O O Ta O Al O O Al O O O O Al O O O O O O Ta", "tags": "010000101011000010001100101101100111011101101010101010001111111000110110212121212221211122121222221122121221111222212111122112112111222211111221111111111111111111111111111111111111", "positions_angstrom": [[1.927, 1.31, 7.514], [6.604, 7.005, 12.074], [3.949, 4.829, 5.743], [0.362, 1.265, 5.393], [1.901, 1.433, 5.882], [4.692, 8.739, 5.259], [4.768, 1.105, 11.83], [2.369, 4.428, 5.873], [9.956, 0.98, 11.492], [0.579, 6.617, 7.317], [0.4, 6.299, 11.591], [7.036, 4.676, 16.312], [9.398, 4.539, 7.094], [5.057, 4.369, 7.944], [8.849, 8.543, 5.939], [2.846, 0.21, 5.367], [8.755, 8.352, 12.693], [0.757, 1.27, 8.631], [10.086, 7.746, 5.218], [2.122, 8.178, 5.738], [6.803, 8.665, 14.33], [8.506, 5.487, 11.106], [7.41, 8.107, 5.306], [7.438, 3.297, 8.319], [5.746, 2.689, 10.042], [5.612, 6.641, 6.553], [4.7, 7.885, 9.425], [2.236, 7.612, 10.116], [5.364, 5.053, 6.513], [10.16, 3.675, 11.678], [5.034, 2.671, 11.482], [6.166, 9.104, 7.377], [8.04, 3.655, 6.842], [1.598, 2.164, 12.466], [0.041, 4.969, 9.403], [8.78, 8.258, 9.095], [9.86, 1.13, 7.826], [10.177, 10.175, 10.59], [5.916, 3.1, 12.778], [0.854, 2.385, 9.786], [2.357, 2.89, 5.32], [8.814, 9.698, 9.862], [7.177, 6.293, 10.738], [6.804, 4.389, 6.032], [0.45, 2.298, 11.389], [1.598, 4.3, 7.329], [3.862, 9.282, 11.424], [5.981, 8.136, 6.069], [6.489, 9.586, 11.852], [1.528, 5.65, 5.118], [5.162, 10.213, 11.166], [9.491, 1.085, 6.239], [6.125, 3.907, 9.085], [8.904, 10.156, 5.787], [3.611, 9.394, 7.565], [0.962, 7.053, 5.8], [3.717, 3.537, 11.435], [10.183, 7.605, 9.525], [7.527, 7.42, 9.619], [0.836, 10.376, 9.481], [5.63, 5.392, 16.099], [7.149, 8.397, 12.761], [3.722, 7.816, 10.746], [8.875, 8.168, 7.513], [4.966, 9.235, 8.456], [0.256, 5.11, 7.832], [6.223, 5.217, 10.037], [10.028, 5.078, 10.934], [3.306, 9.262, 5.966], [0.764, 7.568, 10.677], [5.328, 10.377, 9.536], [8.444, 2.309, 6.019], [2.6, 6.529, 24.527], [4.22, 10.058, 15.391], [2.596, 1.28, 24.53], [4.604, 9.726, 19.313], [6.097, 8.969, 24.586], [4.635, 5.382, 18.91], [4.345, 1.319, 22.576], [9.538, 8.003, 20.761], [9.598, 5.158, 23.056], [4.348, 2.572, 24.16], [0.849, 7.821, 24.158], [7.844, 6.853, 20.486], [7.846, 7.822, 24.157], [4.211, 7.473, 14.906], [0.745, 6.941, 20.444], [1.887, 1.963, 16.11], [7.847, 1.322, 22.575], [0.848, 2.571, 24.158], [0.839, 1.663, 20.397], [2.598, 8.97, 24.589], [1.274, 3.123, 18.86], [0.849, 4.043, 22.77], [0.844, 1.32, 22.574], [2.598, 3.721, 24.587], [9.596, 6.526, 24.528], [7.845, 6.571, 22.573], [2.577, 7.936, 20.754], [9.488, 9.442, 19.11], [6.096, 6.528, 24.528], [9.598, 3.717, 24.581], [0.748, 8.464, 19.001], [2.6, 10.408, 23.061], [8.29, 10.333, 15.522], [6.097, 1.279, 24.53], [6.098, 5.158, 23.057], [9.606, 2.777, 20.426], [9.706, 0.198, 20.877], [10.218, 5.58, 16.847], [4.254, 1.056, 20.353], [7.847, 9.295, 22.77], [6.098, 10.408, 23.06], [9.598, 8.966, 24.581], [6.098, 3.72, 24.584], [7.952, 1.354, 20.546], [4.346, 6.569, 22.571], [6.027, 7.825, 20.219], [6.038, 5.446, 20.968], [0.212, 0.876, 18.544], [1.971, 9.673, 16.882], [4.347, 4.043, 22.77], [4.347, 7.82, 24.158], [6.9, 2.974, 20.471], [3.1, 4.234, 17.394], [7.848, 2.572, 24.158], [2.596, 9.259, 18.924], [6.35, 9.097, 18.477], [4.348, 9.293, 22.771], [2.613, 5.306, 20.634], [4.084, 6.332, 16.822], [4.247, 6.862, 20.38], [9.599, 10.408, 23.058], [0.852, 9.294, 22.771], [2.598, 5.157, 23.058], [7.847, 4.044, 22.769], [6.102, 0.434, 21.001], [4.666, 2.889, 19.384], [5.442, 7.902, 17.098], [2.689, 2.566, 20.742], [9.476, 3.602, 17.889], [9.598, 1.276, 24.53], [0.847, 6.569, 22.573], [9.702, 5.442, 21.012], [9.348, 1.485, 16.078], [2.86, 6.628, 13.71], [2.424, 0.073, 20.73], [5.794, 2.452, 14.577], [0.226, 5.709, 18.81], [2.496, 3.824, 15.727], [9.471, 9.481, 17.057], [8.323, 5.626, 16.31], [5.437, 8.764, 15.502], [0.455, 8.956, 16.232], [0.41, 8.989, 11.544], [6.778, 3.743, 17.63], [0.105, 2.304, 17.145], [7.951, 5.248, 19.273], [3.355, 0.777, 16.487], [7.758, 0.132, 18.98], [3.306, 7.41, 18.448], [10.156, 9.549, 14.687], [6.229, 4.243, 19.352], [3.607, 3.157, 14.381], [2.735, 3.429, 12.842], [3.82, 6.811, 12.01], [8.05, 8.012, 18.768], [10.373, 8.563, 13.282], [6.719, 9.896, 16.605], [7.148, 3.587, 15.11], [2.747, 5.619, 15.444], [2.107, 5.015, 13.148], [9.576, 4.379, 19.553], [0.683, 4.007, 16.041], [3.235, 0.883, 18.36], [6.905, 1.003, 14.457], [4.815, 1.977, 16.232], [1.424, 7.78, 13.607], [0.437, 7.226, 16.216], [2.98, 3.904, 19.303]]}, "run_times": ["melt and quench of 2 cells with the learned potential PET-MAD, 64 runs (180 atoms): 3,320 to 6,117 s each on 4 vCPUs (AMD EPYC, Intel Xeon).", "r²SCAN relaxation, 128 runs (180 atoms): 128 to 906 s each on 16 vCPUs (AMD EPYC, Intel Xeon).", "HSE06 single point, 4 runs (180 atoms): 454 to 671 s each on 16 vCPUs (AMD EPYC)."]}